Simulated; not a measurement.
{"formula": "Sc2CuGa2", "space_group": "C2/m", "property": "Bader charges", "method": {"name": "r²SCAN, with Bader's analysis of the density", "program": "our DFT code", "known_error": "In our tests on over 100 crystals, our DFT code's and VASP's mean charges of an element differed by 0.01 e in the median, and by about 0.3 e at most, in perchlorates, where our DFT code's match a calculation with all the electrons."}, "notes": ["Sites are numbered by element in the order of the structure's list, and are given only where an element's atoms differ by 0.05 e or more.", "A Bader charge is not an oxidation state: in a salt it's usually smaller, and in an alloy it also counts how the atoms share the space.", "Our own script averages the atoms' charges, and gives any maximum of the density on a bond between two like atoms of a non-metal or metalloid to those atoms.", "Electrons between the atoms, as in an electride, count as an atom's unless the density has a maximum there."], "values": {"mean_charges_e": {"Sc": 1.53, "Cu": -0.85, "Ga": -1.11}, "charges_of_unlike_sites_e": {"Ga1": -0.7, "Ga2": -1.52}, "mean_basin_volumes_Å3": {"Sc": 12.2, "Cu": 18.2, "Ga": 23.3}}, "structure": {"cell": {"a": 9.936, "b": 4.124, "c": 9.77, "beta": 117.05}, "sites": [["Sc", "4i", 0.0138, 0, 0.3324], ["Sc", "4i", 0.1803, 0, 0.1041], ["Cu", "4i", 0.2772, 0, 0.6553], ["Ga", "4i", 0.3558, 0, 0.4328], ["Ga", "4i", 0.4739, 0, 0.1171]], "relaxed_in": "r²SCAN", "starting_structure": "a calculated one from the Alexandria database"}, "ground_state": {"method": "r²SCAN", "program": "our DFT code", "energy_above_hull_meV_per_atom": 13, "magnetic_order": "none"}, "run_times": {"this_property": ["Our DFT code, r²SCAN single point with Bader charges (10 atoms, 540 k-points): 19 s on 16 vCPUs (AMD EPYC)."]}}